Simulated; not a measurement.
{"formula": "As2Te3", "space_group": "R-3m", "property": "vacancy", "of": {"defect": "As vacancy", "charge": 0}, "method": {"name": "r²SCAN+rVV10 supercell, relaxed in a fixed cell", "program": "dft", "known_error": "In 25 pure metals the vacancy's energy was 0.3 eV from the measured one on average and up to 1.1 eV off, and five vacancies other than O's in compounds with a gap were 0.2 to 1.1 eV too low; no alloy or metallic compound was checked, and of magnetic compounds only two oxides, whose O vacancies were 0.3 and 0.9 eV too high."}, "notes": ["It is in a supercell of 60 atoms that repeats every 12.1 Å.", "This functional tends to spread holes that may really be localised, with a distortion and a deep level, and no starting structure was made to localise one.", "Only the neutral defect was calculated, though in a crystal with a gap a charged one may cost less.", "The values leave out spin–orbit coupling.", "The remaining notes are on the crystal's structure and ground state.", "A real form can lie above another if it is made at high pressure or temperature. DFT can also misrank two forms, as r²SCAN puts rutile above anatase, and hcp Co above bcc."], "caution": "Some of these results are doubtful; see the notes after them.", "values": {"formation_energy_with_its_atom_put_in_its_element_eV": 0.72, "the_same_with_no_atom_moved_eV": 1.25, "element_as": "grey As (space group R-3m)", "change_of_net_moment_muB": null}, "structure": {"cell": {"a": 4.048, "c": 29.965}, "sites": [["As", "6c", 0, 0, 0.3949], ["Te", "3a", 0, 0, 0], ["Te", "6c", 0, 0, 0.2188]], "relaxed_in": "r²SCAN+rVV10", "starting_structure": "a calculated one from the Materials Project"}, "ground_state": {"method": "r²SCAN+rVV10", "program": "dft", "energy_above_hull_meV_per_atom": 17, "magnetic_order": "none"}, "notes_on_the_results": {"notes": ["Relaxing moves the nearest atoms: 6 Te by between 0.08 Å inwards and 0.06 Å outwards.", "It has no moment in this cell, where both spins share an odd number of electrons equally, though a lone vacancy would have at least one unpaired. The crystal's gap in r²SCAN+rVV10 is 0.30 eV, and the vacancy leaves 3.0 holes in the valence band or near it. Its filled levels lie in the valence band or near it, so any electrons that it frees lie that low, which doesn't rule out a deep donor. Electrons or holes crowd the band of so small a cell, and an estimate of that, 0.36 eV, has been taken off the energy. Even so, the vacancy's energy can lie 0.5 eV from a lone one's.", "A learned potential (PET-OMat) gave DFT its first guess, and found no other low minimum by pushing the atoms around this vacancy. From the undistorted crystal, DFT reached the same energy.", "The crystal lies above a mixture that has elemental As, so As's chemical potential in it may be above the element's, which would raise the energy by as much.", "The remaining notes are on the crystal's structure and ground state.", "The crystal lies 17 meV per atom above another structure of this formula, a measured one (COD 9017478) in space group C2/m, whose strongest bonds, judged by their lengths, form chains.", "In r²SCAN+rVV10, a gap as narrow as this crystal's is often half the real one, or less."]}, "run_times": {"this_property": ["The learned potential PET-OMat, relaxations of a supercell with a vacancy (59 atoms, 1 defect position): 24 s on 16 vCPUs (Intel Xeon).", "r²SCAN+rVV10 relaxation in a fixed cell, 3 runs (8 k-points): from 2.0 min (60 atoms, 9 steps) to 2.9 min (59 atoms, 9 steps) on 16 vCPUs (AMD EPYC), summing to 7.7 min.", "r²SCAN+rVV10 single point, 7 runs: from 46 s (59 atoms, 8 k-points) to 1.9 min (59 atoms, 8 k-points, spin-polarised) on 16 vCPUs (AMD EPYC), summing to 10 min.", "r²SCAN+rVV10 single point, 2 runs (5 atoms): 9 s (96 k-points) and 17 s (324 k-points) on 4 vCPUs (AMD EPYC).", "Together these used 5.0 vCPU-hours.", "Its runs, timed or not, include those on the perfect crystal, but not any shared ones behind its element's energy."]}}